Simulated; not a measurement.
{"formula": "GdIn", "space_group": "Pmmm", "property": "magnetic ground state among collinear orders", "method": {"name": "r²SCAN", "program": "dft", "known_error": "On compounds whose moments are Gd's in our tests, it told rightly whether a magnet has a net moment or is an antiferromagnet in 74 of 88, and gave a net moment to 14 of the 68 antiferromagnets. Its competing phases and elements may have used one too. Put on one zero, their energies agreed within 0.13 meV per atom in nine of ten, but about one magnetic run in fifty ended in another state."}, "notes": ["The moments are spins alone, and a site's is that within a sphere whose radius is about 0.4 of its atom's shortest bond.", "r²SCAN can choose the wrong magnetic order in a metal."], "caution": "Some of these results are doubtful; see the notes after them.", "values": {"magnetic_order": "antiferromagnetic", "kind_of_order_is_decided_in_this_method": true, "net_moment_μB_per_formula_unit": 0.0, "site_moments_μB": {"Gd": [7.42, -7.42]}, "list_of_orders_from_another_structure_or_filling": [{"order": "the ground state's order (spins opposed in none of the Gd–Gd pairs at 3.53 Å and half at 3.92 Å)", "energy_meV_per_magnetic_atom": -38}, {"order": "spins opposed in none of the Gd–Gd pairs at 3.53 Å and all at 3.92 Å", "energy_meV_per_magnetic_atom": -5.5}, {"order": "parallel spins", "energy_meV_per_magnetic_atom": 0}, {"order": "spins opposed in half of the Gd–Gd pairs at 3.53 Å and half at 3.92 Å", "energy_meV_per_magnetic_atom": 6.0}, {"order": "spins opposed in all of the Gd–Gd pairs at 3.53 Å and none at 3.92 Å", "energy_meV_per_magnetic_atom": 14.6}]}, "structure": {"cell": {"a": 3.412, "b": 3.481, "c": 4.53}, "sites": [["Gd", "1a", 0, 0, 0], ["In", "1h", 0.5, 0.5, 0.5]], "relaxed_in": "r²SCAN", "starting_structure": "a calculated one from the Materials Project"}, "ground_state": {"method": "r²SCAN", "program": "dft", "energy_above_hull_meV_per_atom": 0}, "notes_on_the_results": {"notes": ["By their coarse meshes of k-points, the list's energies can be several meV off.", "The runs in the list of orders had another structure, spin state or filling of the orbitals than the ground state, so their energies don't measure the coupling of its spins.", "The crystal's structure is within 0.1 Å of space group P4/mmm.", "The crystal's relaxation began in space group P4/mmm with 2 atoms in the primitive cell, and didn't keep that symmetry.", "Spins are parallel out to 3.48 Å, and opposed in all of the Gd–Gd pairs at 4.53 Å and in none at 4.87 Å. The spins form alternating (001) layers, 4.5 Å apart. In the usual tetragonal axes of the undistorted crystal, they are (100) layers.", "This is the lowest state found from nine collinear starts. The list's distances and energies, per Gd, are from rougher runs with fewer k-points, on the structure to which parallel spins first relaxed. With the two compared states relaxed and with the full k-points, this state lies 27 meV per Gd below parallel spins. The list leaves out further states, from +10.2 up.", "Parallel spins gain 70 meV per Gd by a distortion that changes the crystal's symmetry, to which an opposed order led, and the comparison allows for that."]}}